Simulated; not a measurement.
{"formula": "SrPd2Sb2", "space_group": "I4/mmm", "property": "Mössbauer parameters", "of": {"nucleus": "121Sb"}, "method": {"name": "r²SCAN", "program": "dft", "known_error": "In our tests its isomer shifts missed 16 measured ones by 0.5 mm/s on average, and its quadrupole couplings missed 83 measured ones of various elements, three of them Sb's, by 10% in the median."}, "notes": ["The parameters are for atoms at rest. Velocities are for the γ ray of 37.13 keV. The coupling is eQVzz, for the ground level's tabulated quadrupole moment Q of −543 mb (Stone, IAEA, INDC(NDS)-0833, 2021).", "The isomer shift is against InSb, from the density at the nucleus by a straight line that is fitted to the measured shifts of 16 sites. In our tests that line put InSb itself at +0.47 mm/s, and not at zero. How well it ranks similar crystals hasn't been tested.", "Spin–orbit coupling is left out, which can move the gradients at and beside Sb. In our tests it moved some heavy elements' by next to nothing, and Bi's in Bi₂Se₃ by over half.", "The remaining notes are on the crystal's structure and ground state.", "A real form can lie above another if it is made at high pressure or temperature. DFT can also misrank two forms, as r²SCAN puts rutile above anatase, and hcp Co above bcc."], "caution": "The crystal's structure or ground state is in some doubt; see the notes after the results.", "structure": {"cell": {"a": 4.648, "c": 11.011}, "sites": [["Sr", "2a", 0, 0, 0], ["Pd", "4d", 0, 0.5, 0.25], ["Sb", "4e", 0, 0, 0.3687]], "relaxed_in": "r²SCAN", "starting_structure": "a calculated one from the Materials Project"}, "values": {"sites": {"Sb": {"isomer_shift_mm_per_s": 0.75, "quadrupole_coupling_mm_per_s": -8.44, "Vzz_1e21_V_per_m2": 19.2, "asymmetry": 0, "Vzz_axis": "along c (towards a neighbouring Sb)"}}}, "ground_state": {"method": "r²SCAN", "program": "dft", "energy_above_hull_meV_per_atom": 12, "magnetic_order": "none"}, "notes_on_the_results": {"notes": ["By Löwdin's projections, Sb's valence shell holds 1.54 s and 3.49 p electrons, of which the p orbital along the axis of Vzz holds 1.00 electrons, and the two across it 1.25 each on average. These counts move charge from anions to cations, so they compare only between sites with like neighbours, and to about 0.03 electron. In our tests such counts followed large changes of a gradient, but not always those of about 10%. In a few test crystals an s electron was worth about −19 mm/s of shift, and a p electron +1.", "The remaining notes are on the crystal's structure and ground state.", "The crystal lies 12 meV per atom above another structure of this formula, one from the Materials Project in space group P4/nmm."]}, "run_times": {"this_property": ["r²SCAN single point with electric field gradients (5 atoms, 3,888 k-points): 7 s on 16 vCPUs (AMD EPYC).", "r²SCAN single point with electric field gradients (5 atoms, 1,600 k-points): 10 s on 4 vCPUs (AMD EPYC).", "r²SCAN single point (5 atoms, 864 k-points): 9 s on 4 vCPUs (AMD EPYC).", "Together these used 3.1 vCPU-minutes."]}}